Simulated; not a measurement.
{"formula": "Cu2MgGeTe4", "space_group": "I-42m", "property": "point defect", "of": {"defect": "Li on Mg's site"}, "method": {"name": "HSE06 supercell at one k-point, with the atoms held where r²SCAN+rVV10 left them after a search in PBEsol, and corrected for its size", "program": "VASP 6.6.1, with our DFT code for the band gap and the permittivities, and pydefect 0.10.1 for the correction", "known_error": "Only two deep acceptors' levels were checked, which were 0.06 and 0.13 eV deeper than measured."}, "notes": ["Charges from +1 to −1 were calculated, in a supercell of 48 atoms whose images lie 11.4 Å apart. There, at one mean-value k-point, away from Γ, VASP relaxed eight defect structures with PBEsol, and then, with r²SCAN+rVV10, the best at each charge that the defect held. A relaxation stops, often at its first step in the second functional, once it is predicted to gain under 4 meV more in the first or 8 meV in the second, and that gain is counted. One that runs out of steps may have up to 50 meV left. The size correction (after Kumagai and Oba) uses a static permittivity of 11.1 to 12.3 by axis, from our DFT code's perturbation theory with r²SCAN. That functional gives this crystal a direct gap of only 0.43 eV, so the permittivity is a rough one, from a coarse k-mesh that avoids the points of high symmetry.", "Only the nearest neighbours are listed, so longer bonds may be left out.", "A shallow level's depth isn't the hybrid's own, since the model takes its mass and permittivity from the study in r²SCAN.", "The remaining notes are on the crystal's structure and ground state.", "The ground state's two gaps alone don't show whether spin–orbit coupling has inverted the bands.", "r²SCAN+rVV10 puts Cu's and Ag's filled d levels too high, so such a compound's gap is typically 0.6 to 1.1 eV too narrow, and can close.", "With spin–orbit coupling a gap in r²SCAN+rVV10 is usually too narrow, unless the bands are inverted, so it needn't be nearer the real one than the gap without."], "caution": "Some of these results are doubtful; see the notes after them.", "structure": {"cell": {"a": 6.142, "c": 11.887}, "sites": [["Cu", "4d", 0, 0.5, 0.25], ["Mg", "2a", 0, 0, 0], ["Ge", "2b", 0, 0, 0.5], ["Te", "8i", 0.2379, 0.2379, 0.3636]], "relaxed_in": "r²SCAN+rVV10", "starting_structure": "a calculated one from the Alexandria database"}, "values": {"host_band_gap_eV": 0.88, "stable_charges": [0, -1], "transition_levels": [{"charges": "0/-1", "above_valence_band_eV": 0.05, "below_conduction_band_eV": 0.83, "kind": "shallow acceptor"}]}, "ground_state": {"method": "r²SCAN+rVV10", "program": "our DFT code", "energy_above_hull_meV_per_atom": 31, "magnetic_order": "none"}, "notes_on_the_results": {"notes": ["VASP then ran HSE06 on two of the defect's structures and on the perfect cell, with the atoms held. Those are the states that were stable in r²SCAN or might become so, and the hybrid hasn't tested any other charge. The valence-band top is the perfect cell's highest level, moved by r²SCAN's step from its k-point to the true top, and the gap of 0.9 eV is HSE06's by our DFT code. These values leave out spin–orbit coupling, which narrows the ground state's gap by 0.15 eV.", "As the Fermi level rises through the gap, the defect's charge goes from 0 to −1. (0/−1) is shallow: no deeper state of its hole was found, and a hydrogen-like model with a calculated band mass of 0.45 free-electron masses binds it by roughly 0.046 eV. No positive state was found to be stable in the gap.", "Counting from the valence-band top, the study from r²SCAN+rVV10's energies, in the same gap, has (0/−1) shallow, about 0.046 eV from the valence-band top by a hydrogen-like model.", "At a charge of −1, it has 4 Te at 2.73 Å, where Mg had 4 Te at 2.79 Å.", "In HSE06 some of the charge is in a band at a charge of 0, so that state is left out.", "These further numbers aren't settled. A state at a charge of 0 isn't counted, since some of the charge is in a band. If it is counted, then by HSE06's own states, at 0 and −1, (0/−1) lies 0.14 eV above the valence-band top. The energy of so spread a hole depends on the cell. At its one k-point, the perfect crystal's highest filled level lies 0.14 eV below the valence-band top, and the hole gains up to 0.10 eV by exchange with itself."]}, "run_times": {"this_property": ["Our DFT code, r²SCAN single point, 2 runs (8 atoms): 12 s (75 k-points) and 17 s (200 k-points) on 4 vCPUs (Intel Xeon 6975P-C).", "Our DFT code, r²SCAN single point with band energies, 3 runs (8 atoms): from 18 s (75 k-points, bands at 4 k-points) to 72 s (5×5×5 k-mesh, bands at 70 k-points) on 4 vCPUs, summing to 1.9 min.", "Our DFT code, HSE06 single point with band energies (8 atoms, 75 k-points, bands at 2 k-points): 58 s on 16 vCPUs (AMD EPYC).", "Our DFT code, HSE06 single point (8 atoms, 75 k-points): 30 s on 16 vCPUs (AMD EPYC).", "Our DFT code, r²SCAN DFPT permittivity and Born charges with their ground state (8 atoms, 32 k-points): 7.1 min on 4 vCPUs (Intel Xeon 6975P-C).", "Our DFT code, r²SCAN DFPT Γ-point phonons with their ground state (8 atoms, 32 k-points): 16 min on 4 vCPUs (AMD EPYC 9R45).", "pydefect, finite-size charge corrections, 8 runs: 2 s each on 4 vCPUs (AMD EPYC), summing to 16 s.", "Its runs, timed or not, include those on the perfect crystal, and the semilocal search for the defect's structures."]}}